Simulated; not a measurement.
{"formula": "HfZr7", "space_group": "Immm", "property": "Bader charges", "method": {"name": "r²SCAN, with Bader's analysis of the density", "program": "our DFT code", "known_error": "In our tests on over 100 crystals, our DFT code's and VASP's mean charges of an element differed by 0.01 e in the median, and by about 0.3 e at most, in perchlorates, where our DFT code's match a calculation with all the electrons."}, "notes": ["Sites are numbered by element in the order of the structure's list, and are given only where an element's atoms differ by 0.05 e or more.", "A Bader charge is not an oxidation state: in a salt it's usually smaller, and in an alloy it also counts how the atoms share the space.", "Our own script averages the atoms' charges, and gives any maximum of the density on a bond between two like atoms of a non-metal or metalloid to those atoms.", "Electrons between the atoms, as in an electride, count as an atom's unless the density has a maximum there.", "The values leave out spin–orbit coupling."], "values": {"mean_charges_e": {"Hf": 0.2, "Zr": -0.03}, "charges_of_unlike_sites_e": {"Zr1": 0.29, "Zr2": -0.51, "Zr3": 0.13}, "mean_basin_volumes_Å3": {"Hf": 23.0, "Zr": 23.1}}, "structure": {"cell": {"a": 3.138, "b": 9.931, "c": 11.855}, "sites": [["Hf", "2a", 0, 0, 0], ["Zr", "2d", 0.5, 0, 0.5], ["Zr", "4j", 0.5, 0, 0.2435], ["Zr", "8l", 0, 0.2427, 0.3742]], "relaxed_in": "r²SCAN", "starting_structure": "a calculated one from the Alexandria database"}, "ground_state": {"method": "r²SCAN", "program": "our DFT code", "energy_above_hull_meV_per_atom": 37, "magnetic_order": "none"}, "run_times": {"this_property": ["Our DFT code, r²SCAN single point with Bader charges (8 atoms, 576 k-points): 56 s on 4 vCPUs (AMD EPYC)."]}}